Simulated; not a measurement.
{"formula": "OsBr3Cl2", "space_group": "P-1", "property": "relaxed structure and formation energy", "method": {"name": "r²SCAN+rVV10", "program": "dft", "known_error": "On crystals of molecules or chains in our tests, it missed measured formation enthalpies by 0.07 eV per atom and volumes by 3% on average. Its competing phases and elements may have used any of our builds. Put on one zero, their energies agreed within 0.13 meV per atom in nine of ten, but about one magnetic run in fifty ended in another state."}, "notes": ["The values with spin–orbit coupling rest on a further run, with no atom moved and the spins started along c. All the others leave it out.", "The hull is built from a list of measured and predicted phases of these elements, in the same method. Most of those were relaxed by a learned potential and then loosely by DFT, which in a few left the potential's cell as it was.", "In our tests the cohesive energies of 22 transition metals missed by 0.4 eV per atom on average, and a compound carries its elements' errors in proportion.", "The cohesive energy is relative to free atoms, and not to free molecules.", "A label such as Br1 counts that element's sites, in the structure's order.", "The formation energy is relative to hcp Os, solid Br₂ and Cl₂ molecules.", "Our list of phases has no other structure of this formula, so none was compared.", "Its gap is called direct or indirect in the zone of the magnetic cell, which is twice as large as the crystal's primitive cell and folds its bands.", "Without a U, the gap in r²SCAN+rVV10 of a compound with moments on an open d shell can be several times too narrow.", "With spin–orbit coupling a gap in r²SCAN+rVV10 is usually too narrow, so it needn't be nearer the real one than the gap without.", "The magnetic orders were compared without spin–orbit coupling, which is strong on Os, and can change which is lowest.", "r²SCAN+rVV10 can choose the wrong magnetic order, or give one to a crystal that really has none."], "values": {"formation_energy_eV_per_atom": -0.395, "energy_above_hull_meV_per_atom": 3, "cohesive_energy_eV_per_atom": 3.01, "band_gap_eV": 0.69, "gap_is_direct": false, "least_direct_gap_eV": 0.71, "density_g_per_cm3": 5.12, "volume_Å3_per_atom": 27.09, "magnetic_order": "antiferromagnetic", "kind_of_order_is_decided_in_this_method": true, "net_moment_μB_per_formula_unit": 0.0, "formation_energy_with_spin_orbit_eV_per_atom": -0.399, "band_gap_with_spin_orbit_eV": 0.56, "dimensions_of_bonding": 0, "is_polar": false, "nearest_neighbours_Å": {"Os–Cl": 2.25, "Os–Br": 2.38}, "neighbours": {"Os": "2 Cl at 2.25 and 2.29 Å and 4 Br at 2.38 to 2.59 Å [OsCl₂Br₄ octahedron, angles 84 to 97°]", "Br1": "2 Os at 2.57 and 2.59 Å (96° apart)", "Br2": "1 Os at 2.38 Å", "Br3": "1 Os at 2.42 Å", "Cl1": "1 Os at 2.25 Å", "Cl2": "1 Os at 2.29 Å"}, "shortest_distances_of_other_pairs_Å": {"Os–Os": 3.85}, "lowest_mixture_of_other_formulas": [{"formula": "OsBr5", "space_group": "P-1", "share_of_atoms": 0.5, "formation_energy_eV_per_atom": -0.213, "structure_is_from": "OQMD"}, {"formula": "OsBrCl4", "space_group": "P-1", "share_of_atoms": 0.5, "formation_energy_eV_per_atom": -0.584, "structure_is_from": "OQMD"}], "energy_above_that_mixture_meV_per_atom": 3}, "structure": {"cell": {"a": 6.344, "b": 7.115, "c": 7.998, "alpha": 76.47, "beta": 74.97, "gamma": 70.92}, "sites": [["Os", "2i", 0.1018, 0.1643, 0.2857], ["Br", "2i", 0.1755, 0.0574, 0.5999], ["Br", "2i", 0.3661, 0.3577, 0.2129], ["Br", "2i", 0.3974, 0.8648, 0.2066], ["Cl", "2i", 0.0019, 0.2408, 0.023], ["Cl", "2i", 0.1921, 0.5714, 0.6184]], "relaxed_in": "r²SCAN+rVV10", "before_relaxation": {"source": "a calculated one from the Alexandria database", "space_group": "P-1", "cell": {"a": 6.886, "b": 7.652, "c": 9.104, "alpha": 73.44, "beta": 72.47, "gamma": 69.67}, "sites": [["Os", "2i", 0.092, 0.1624, 0.2987], ["Br", "2i", 0.1488, 0.0662, 0.5833], ["Br", "2i", 0.3205, 0.3647, 0.2269], ["Br", "2i", 0.3913, 0.8887, 0.233], ["Cl", "2i", 0.0068, 0.2216, 0.0643], ["Cl", "2i", 0.2007, 0.5964, 0.6219]]}}, "notes_on_the_results": {"notes": ["DFT reaches this structure both by itself and after a learned potential has taken the relaxation's first steps. No distortion of lower symmetry was looked for, except any that an order of spins or orbitals brings, so the crystal may be unstable against one.", "Through its 4 Br and 2 Cl, Os shares an edge with 1 Os.", "The strongest bonds, judged by their lengths, form separate Os₂Br₆Cl₄ groups, and the shortest contact between those is Cl–Cl at 3.54 Å."]}, "run_times": {"relaxation_and_ground_state": ["The learned potential PET-MAD, first guess at the structure, which DFT may not use (12 atoms): 18 s on 4 vCPUs (AMD EPYC).", "r²SCAN+rVV10 single point, 35 runs: from 7 s (12 atoms, 36 k-points, spin-polarised) to 52 s (24 atoms, 30 k-points, spin-polarised, light settings) on 16 vCPUs (Intel Xeon), summing to 9.5 min.", "r²SCAN+rVV10 relaxation, 8 runs (spin-polarised): from 10 s (12 atoms, 36 k-points, 2 steps) to 54 s (12 atoms, 60 k-points, 8 steps) on 16 vCPUs, summing to 4.2 min.", "r²SCAN+rVV10 single point with band energies, 4 runs (24 atoms, spin-polarised): from 21 s (24 k-points, bands at 14 k-points) to 1.9 min (60 k-points, bands at 145 k-points) on 16 vCPUs (Intel Xeon), summing to 4.5 min.", "r²SCAN+rVV10+SOC single point with band energies, 2 runs (24 atoms, 24 k-points): 50 s (with a search for the band edges over many further k-points) and 79 s (bands at 14 k-points) on 16 vCPUs (Intel Xeon).", "Together these used 5.4 vCPU-hours."]}}